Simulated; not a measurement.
{"formula": "HoHO", "space_group": "F-43m", "property": "Seebeck coefficient against doping and temperature", "of": {"carriers": "electrons"}, "method": {"name": "Boltzmann equation at a constant relaxation time, on HSE06's bands without spin–orbit coupling, as our own script fitted them to its levels and r²SCAN's", "program": "Our DFT code and BoltzTraP2 26.3.1", "known_error": "In our only tests with gaps over 1 eV in r²SCAN, on three oxides and TiCoSb, whose gaps reach 2.2 eV, it fell short of all 14 measured coefficients, typically by a third. Those tests were with spin–orbit coupling."}, "notes": ["BoltzTraP2 interpolated the bands from 299 k-points that symmetry leaves distinct, and misses further points near the edges by about 1 meV.", "Each mass is that of one parabolic band with as many electrons and the same conductivity or Seebeck coefficient.", "While one sign of carrier conducts, the coefficient depends on how the relaxation time changes with energy, and not on its length. The second set of values has scattering in proportion to the density of states, which in doped crystals missed measurements by more, nearly always falling short, and sometimes had the wrong sign.", "Doping only moves the Fermi level in the static crystal's bands, which is crude at 10²¹ per cm³. Phonon drag and polarons are left out, and whether the crystal can be so doped or so heated isn't calculated.", "The remaining notes are on the crystal's structure and ground state.", "Ho is calculated as trivalent, with its 4f electrons held in the core, so their moment and levels are left out. Its PAW file is pslibrary's, regenerated with an added f projector that was set by agreement with VASP.", "The gap in r²SCAN is usually too narrow, but the 4f levels that are left out, above all Pr's and Tb's, can really lie inside a wide gap, and make the real one narrower still."], "caution": "Some of these results are doubtful; see the notes after them.", "structure": {"cell": {"a": 5.232}, "sites": [["Ho", "4a", 0, 0, 0], ["O", "4c", 0.25, 0.25, 0.25], ["H", "4d", 0.75, 0.75, 0.75]], "relaxed_in": "r²SCAN", "starting_structure": "a calculated one from the Open Quantum Materials Database"}, "values": {"net_doping_per_cm3": [1e+18, 1e+19, 1e+20, 1e+21], "seebeck_coefficient_microvolt_per_K": {"300 K": [-592, -395, -205, -65], "600 K": [-686, -488, -294, -126], "900 K": [-752, -554, -358, -181]}, "seebeck_coefficient_with_scattering_by_density_of_states_microvolt_per_K": {"300 K": [-540, -344, -160, -35], "600 K": [-629, -431, -237, -68], "900 K": [-680, -482, -285, -103]}, "conductivity_over_relaxation_time_1e18_per_ohm_m_s": {"300 K": [0.047, 0.47, 4.7, 43], "600 K": [0.044, 0.44, 4.4, 40], "900 K": [0.04, 0.39, 3.9, 36]}, "fermi_level_above_the_conduction_band_bottom_eV": {"300 K": [-0.11, -0.05, 0.02, 0.16], "600 K": [-0.28, -0.16, -0.04, 0.14], "900 K": [-0.48, -0.3, -0.12, 0.1]}, "conductivity_mass_in_electron_masses": {"300 K": [0.6, 0.6, 0.6, 0.66], "600 K": [0.64, 0.64, 0.64, 0.7], "900 K": [0.71, 0.71, 0.72, 0.78]}, "seebeck_mass_in_electron_masses": {"300 K": [2.2, 2.2, 2.2, 2.2], "600 K": [2.2, 2.2, 2.2, 2.4], "900 K": [2.5, 2.5, 2.5, 2.7]}, "highest_power_factor_over_relaxation_time_1e10_W_per_m_K2_s": {"300 K": 22, "600 K": 64, "900 K": 120}, "doping_at_that_power_factor_per_cm3": {"300 K": 3e+20, "600 K": 1e+21, "900 K": 1e+21}, "seebeck_coefficient_at_that_power_factor_microvolt_per_K": {"300 K": -136, "600 K": -126, "900 K": -181}, "gap_of_these_bands_eV": 4.99}, "ground_state": {"method": "r²SCAN", "program": "our DFT code", "energy_above_hull_meV_per_atom": 0, "magnetic_order_without_4f_moments": "none"}, "notes_on_the_results": {"notes": ["The bands are r²SCAN's, corrected by a fit to HSE06's own levels at 58 k-points. Near the edges the fit misses a point that is left out of it by about 1 meV, on average.", "The bands have a gap of 4.99 eV, against a gap of 4.20 eV in r²SCAN. The 4f electrons of Ho are held in the core. That leaves out their moments, which would scatter the carriers, and their levels, which may lie in the gap and trap them.", "Within 0.3 eV of their bottom, the conduction bands have minima at a point near k = (0.51, 0, 0) (6 valleys). Here k is in the reciprocal axes of the conventional cell. Valleys with a barrier of under 15 meV between them count as one.", "These bands leave out spin–orbit coupling, which our DFT code can't give with the PAW files that we made to hold 4f in the core. It would change the coefficient wherever it splits or moves a band's edge. In VASP's r²SCAN, the bands have a gap of 4.20 eV with it, and a gap of 4.21 eV without.", "The highest power factor is sought among the dopings of 10¹⁷ to 10²¹ per cm³ that give the coefficient the carriers' own sign, and leave the Fermi level within 0.5 eV of the gap. At 600 and 900 K it is still rising at one of those limits."]}, "run_times": {"this_property": ["Our DFT code, r²SCAN single point with band energies, 5 runs (3 atoms, 6×6×6 k-mesh): from 4 s (bands at 4 k-points) to 7 s (bands at 151 k-points) on 4 vCPUs (AMD EPYC), summing to 28 s.", "Gaussian-process model of a hybrid's correction to the bands, 3 runs: 2 s each on 4 vCPUs (AMD EPYC), summing to 6 s.", "Our DFT code, HSE06 single point with band energies, 2 runs (3 atoms, 5×5×5 k-mesh, light settings): 25 s (bands at 20 k-points) and 84 s (bands at 28 k-points) on 16 vCPUs (AMD EPYC).", "BoltzTraP2, band interpolation and Boltzmann transport (3 atoms, 2 bands, 299 irreducible k-points): 8 s on 4 vCPUs (AMD EPYC).", "BoltzTraP2, band interpolation and search for valleys (3 atoms, 2 bands, 299 irreducible k-points): 6 s on 4 vCPUs (AMD EPYC).", "Together these used 32 vCPU-minutes."]}}